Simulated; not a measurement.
{"formula": "Gd2H2ICl3", "space_group": "P3m1", "property": "Mössbauer parameters", "of": {"nucleus": "155Gd"}, "method": {"name": "r²SCAN+rVV10", "program": "dft", "known_error": "In our tests its isomer shifts missed 17 measured ones by 0.02 mm/s on average, of a range of 0.7."}, "notes": ["The parameters are for atoms at rest. Velocities are for the γ ray of 86.5 keV. The coupling is eQVzz, for the ground level's tabulated quadrupole moment Q of +1270 mb (Stone, IAEA, INDC(NDS)-0833, 2021). A site's number counts its element's sites in the structure's order.", "The isomer shift is against a source in SmPd₃, from the density at the nucleus by a straight line that is fitted to the measured shifts of 17 sites. Thirteen of those sites are in closely related silicides, and none is in an oxide. In our tests on three metals, Vzz was 0.4 to 1.6 times the measured one.", "Spin–orbit coupling is left out, which can move the gradients at and beside Gd and I. In our tests it moved some heavy elements' by next to nothing, and Bi's in Bi₂Se₃ by over half.", "The gradients are those of the magnetic state, whose order, uneven filling of the orbitals or slight distortion can give a site a gradient or an asymmetry that the structure's symmetry forbids.", "The remaining notes are on the crystal's structure and ground state.", "The gap of a halide in r²SCAN+rVV10 is typically 25 to 35% too narrow, by our tests.", "With spin–orbit coupling a gap in r²SCAN+rVV10 is usually too narrow, so it needn't be nearer the real one than the gap without.", "r²SCAN+rVV10 can choose the wrong magnetic order, or give one to a crystal that really has none."], "structure": {"cell": {"a": 3.849, "c": 13.543}, "sites": [["Gd", "1a", 0, 0, 0], ["Gd", "1a", 0, 0, 0.4702], ["H", "1b", "1/3", "2/3", 0.4705], ["H", "1c", "2/3", "1/3", 0.9957], ["I", "1b", "1/3", "2/3", 0.8384], ["Cl", "1b", "1/3", "2/3", 0.1267], ["Cl", "1c", "2/3", "1/3", 0.3422], ["Cl", "1c", "2/3", "1/3", 0.5987]], "relaxed_in": "r²SCAN+rVV10", "starting_structure": "a calculated one from the Open Quantum Materials Database"}, "values": {"sites": {"Gd1": {"isomer_shift_mm_per_s": 0.61, "quadrupole_coupling_mm_per_s": 4.41, "Vzz_1e21_V_per_m2": 10.0, "asymmetry": 0.01, "Vzz_axis": "along c"}, "Gd2": {"isomer_shift_mm_per_s": 0.62, "quadrupole_coupling_mm_per_s": 5.86, "Vzz_1e21_V_per_m2": 13.3, "asymmetry": 0.0, "Vzz_axis": "along c"}}, "mean_isomer_shift_mm_per_s": 0.62}, "ground_state": {"method": "r²SCAN+rVV10", "program": "dft", "energy_above_hull_meV_per_atom": 10, "magnetic_order": "antiferromagnetic"}, "notes_on_the_results": {"notes": ["No hyperfine field is given, since in our tests at Eu and Gd its contact part was 3 to 8 times the whole measured field."]}, "run_times": {"this_property": ["r²SCAN+rVV10 single point with electric field gradients (16 atoms, 144 k-points, spin-polarised): 77 s on 16 vCPUs (Intel Xeon)."]}}